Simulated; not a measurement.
{"material": "amorphous Hf₆₁Ba₃₉ oxide", "nominal_atomic_percent": {"Ba": 14.94, "Hf": 23.37, "O": 61.69}, "how_its_cells_were_made": "The learned potential PET-MAD-S 1.6 cooled 6 melts of about 100 atoms (starting temperature 4400 to 4500 K) at 97 to 99 K/ps, with its pressure corrected to DFT's, to 45% of their starting temperature, and then to 300 K in a few ps. VASP, in r²SCAN+rVV10 without spin, then relaxed each glass's atoms and volume at 0 K. Springs kept the hot anions from pairing. So fast a quench leaves more disorder than a real glass has, and the composition may really crystallise or unmix.", "cell": "Number 5 of 6. One cell's values scatter about the glass's.", "atoms_in_the_cell": {"Ba": 15, "Hf": 23, "O": 61}, "structure": {"method": "A learned potential's quench, last relaxed in r²SCAN+rVV10 by our DFT code.", "cubic_cell_side_angstrom": 11.665, "positions_angstrom": {"Ba": [[6.7, 9.4, 5.76], [0.05, 8.33, 9.98], [10.72, 6.15, 1.0], [9.26, 2.41, 6.65], [11.4, 4.08, 4.19], [6.77, 1.36, 9.7], [7.05, 7.47, 1.78], [10.34, 8.08, 4.03], [5.8, 11.33, 1.61], [3.95, 7.33, 10.64], [1.98, 11.03, 0.04], [3.06, 2.24, 2.84], [7.6, 9.34, 9.45], [7.89, 3.45, 1.93], [2.01, 7.89, 5.95]], "Hf": [[10.77, 1.09, 1.99], [4.78, 5.1, 4.04], [6.27, 4.43, 7.69], [9.56, 4.17, 9.84], [5.63, 1.91, 5.32], [7.15, 5.83, 10.35], [0.14, 10.92, 4.57], [2.96, 2.2, 9.72], [3.36, 10.85, 4.45], [8.32, 5.56, 4.77], [4.71, 3.71, 0.25], [0.84, 5.23, 8.64], [2.81, 4.05, 6.37], [9.6, 6.63, 7.36], [1.79, 1.14, 6.47], [9.16, 10.31, 1.09], [10.47, 10.4, 7.34], [2.21, 5.89, 2.57], [3.71, 10.83, 8.52], [10.72, 0.6, 9.94], [3.5, 8.69, 2.5], [0.66, 3.1, 0.27], [8.74, 11.63, 3.92]], "O": [[4.76, 0.55, 4.1], [6.49, 6.02, 3.93], [6.42, 2.43, 7.14], [7.73, 10.76, 11.52], [8.87, 6.28, 9.25], [1.69, 9.64, 3.94], [3.06, 10.79, 6.47], [2.29, 3.61, 8.45], [5.7, 5.9, 8.92], [6.75, 7.63, 10.93], [2.69, 4.51, 4.36], [8.71, 0.77, 2.0], [4.01, 0.4, 10.19], [5.59, 3.23, 3.9], [7.85, 5.08, 6.8], [0.03, 9.43, 5.96], [4.01, 4.65, 2.04], [1.09, 2.95, 6.1], [10.72, 10.65, 2.78], [2.41, 0.81, 8.32], [10.62, 11.53, 0.15], [2.28, 7.51, 1.35], [7.3, 0.74, 4.97], [4.89, 8.74, 1.21], [11.62, 0.32, 6.44], [8.75, 5.0, 11.53], [9.08, 6.08, 2.95], [0.79, 1.63, 10.35], [3.71, 6.88, 3.61], [10.55, 2.95, 1.35], [8.69, 3.64, 4.45], [11.61, 10.67, 9.06], [1.64, 6.35, 10.0], [11.52, 6.9, 7.97], [3.3, 10.76, 2.24], [8.35, 7.5, 5.82], [2.85, 9.42, 9.53], [11.49, 4.4, 10.61], [9.48, 10.6, 5.44], [2.73, 2.97, 11.63], [4.8, 4.73, 6.15], [1.01, 1.37, 1.48], [6.05, 5.14, 0.25], [5.66, 2.21, 0.91], [2.0, 5.7, 7.02], [1.74, 0.56, 4.47], [3.68, 2.11, 6.06], [7.53, 3.89, 9.27], [9.53, 2.19, 10.08], [4.74, 3.16, 9.9], [5.6, 10.43, 8.12], [9.75, 8.55, 0.56], [0.66, 6.49, 3.57], [9.32, 0.1, 8.4], [4.56, 9.28, 4.26], [10.54, 4.44, 8.1], [10.23, 5.81, 5.59], [10.53, 1.16, 4.01], [1.15, 4.42, 1.68], [9.61, 8.72, 7.95], [8.02, 9.99, 2.86]]}}, "density": {"method": "The volume that VASP's r²SCAN+rVV10 gave after the learned potential's quench.", "known_error": "It was 4% from the measured density (root mean square) in 45 oxide glasses and dense films.", "g_per_cm3": 7.47}, "thermal_conductivity": {"method": "Calculated by the harmonic theory of Allen and Feldman, in r²SCAN+rVV10 without spin, by our plane-wave PAW DFT code. That relaxed the cell's atoms again at its volume, to 0.003 eV/Å, and found its force constants by perturbation theory, at 500 eV and Γ. They were interpolated to 4×4×4 wavevectors, with the long-ranged forces of the Born charges. A mode's diffusivity sums its couplings to the others by the heat flux, and we gave that sum's delta function a Gaussian's standard deviation of 0.87 meV, which is four spacings of the lower half of the modes. The modes have Bose–Einstein statistics, and the structure is frozen at every temperature. Anharmonicity, the long free paths of sound waves, any electrons' heat and a film's interfaces are left out.", "known_error": "It usually reads low, and it failed its check on films. For about 55 bulk oxide glasses at room temperature, it gave a median 0.8 of the measured value, and 0.65 to 1.1 for eight in ten. About a quarter of those were measured as diffusivities, which we multiplied by our own heat capacities. For 19 oxide and nitride films the median was 0.8 too, but that range was 0.5 to 1.6, and it predicted the changes between one laboratory's films no better than assuming none. In–Zn and In–Ga–Zn oxides read 0.45 to 0.75, and no oxide of Hf or Zr could be checked. Other temperatures are nearly unchecked, and the cold values can be much lower still, as Si₃N₄'s was at 100 K.", "at_300_k_w_per_m_k": 0.593, "along_x_y_and_z_at_300_k_w_per_m_k": [0.593, 0.596, 0.591], "by_temperature_w_per_m_k": {"100 K": 0.346, "150 K": 0.441, "200 K": 0.51, "250 K": 0.559, "300 K": 0.593, "400 K": 0.636, "500 K": 0.659, "600 K": 0.673}}, "dielectric_response": {"method": "Perturbation theory in r²SCAN+rVV10 by our DFT code, on a shifted 2×2×2 mesh, with the ions' part from the harmonic modes at Γ. One soft mode can dominate that part in a cell.", "known_error": "These weren't themselves checked against measurements. In 356 oxide cells both constants were a median 2% above those of a method in VASP, whose static constant erred by about 25% against measured oxides. That one was 1.6 to 1.8 times too high for five of nine films with much La or Zr, and only 0.4 to 0.6 of the four highest measured constants, those of Nb₂O₅, SrTa₂O₆, LaLuO₃ and a bismuth borate.", "electronic_dielectric_constant": 3.79, "static_dielectric_constant": 19.1, "mean_born_charges_e": {"Ba": 2.78, "Hf": 4.58, "O": -2.41}}, "run_times": ["r²SCAN+rVV10 relaxation, perturbation theory with a field and Allen–Feldman sums in our DFT code (99 atoms): 970 s on 16 vCPUs (AMD EPYC)."]}